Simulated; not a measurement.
{"formula": "SrLaGe2", "space_group": "Pmc2_1", "property": "relaxed structure and formation energy", "method": {"name": "r²SCAN", "program": "dft", "known_error": "On alloys and other crystals with few anions or none in our tests, it missed measured formation enthalpies by 0.05 eV per atom and volumes by 1.5% on average. Its competing phases and elements may have used any of our builds. Put on one zero, their energies agreed within 0.13 meV per atom in nine of ten, but about one magnetic run in fifty ended in another state."}, "notes": ["A learned potential took the relaxation's first steps, and DFT finished it. No distortion of lower symmetry was looked for, except any that an order of spins or orbitals brings, so the crystal may be unstable against one.", "The hull is built from a list of measured and predicted phases of these elements, in the same method. Most of those were relaxed by a learned potential and then loosely by DFT, which in a few left the potential's cell as it was.", "The states at the Fermi level are averaged over about 0.1 eV.", "A label such as Ge1 counts that element's sites, in the structure's order.", "The formation energy is relative to fcc Sr (ferromagnetic in r²SCAN, unlike the real metal; the moments lower that metal by about 8 meV per Sr atom), double hcp La and diamond Ge.", "Our list of phases has no other structure of this formula, so none was compared.", "r²SCAN can give a metal moments that are too large, or that the real one lacks, and can choose the wrong order."], "caution": "Some of these results are doubtful; see the notes after them.", "structure": {"cell": {"a": 4.145, "b": 6.155, "c": 8.672}, "sites": [["Sr", "2a", 0, 0.1321, 0], ["La", "2b", 0.5, 0.3602, 0.3632], ["Ge", "2a", 0, 0.3875, 0.6451], ["Ge", "2b", 0.5, 0.1396, 0.7133]], "relaxed_in": "r²SCAN", "before_relaxation": {"source": "a calculated one from the Alexandria database", "space_group": "Pmc2_1", "cell": {"a": 4.161, "b": 6.171, "c": 8.683}, "sites": [["Sr", "2a", 0, 0.1325, 0], ["La", "2b", 0.5, 0.361, 0.364], ["Ge", "2a", 0, 0.3903, 0.6455], ["Ge", "2b", 0.5, 0.1371, 0.713]]}}, "values": {"formation_energy_eV_per_atom": -0.788, "energy_above_hull_meV_per_atom": 60, "cohesive_energy_eV_per_atom": 4.16, "band_gap_eV": 0.0, "states_at_fermi_level_per_eV_per_atom": 0.5, "unenhanced_sommerfeld_coefficient_mJ_per_K2_per_mol_of_atoms": 1.19, "density_g_per_cm3": 5.58, "volume_Å3_per_atom": 27.66, "magnetic_order": "ferromagnetic", "kind_of_order_is_decided_in_this_method": false, "net_moment_μB_per_formula_unit": 0.74, "dimensions_of_bonding": 3, "is_polar": true, "nearest_neighbours_Å": {"Ge–Ge": 2.64, "La–Ge": 3.21, "Sr–Ge": 3.21}, "neighbours": {"Sr": "7 Ge at 3.21 to 3.46 Å and 6 La (2 at 3.86, 2 at 3.93 and 2 at 4.02 Å)", "La": "7 Ge (4 at 3.21, 1 at 3.33 and 2 at 3.34 Å) and 6 Sr (2 at 3.86, 2 at 3.93 and 2 at 4.02 Å)", "Ge1": "2 Ge at 2.64 Å (103° apart), 4 La at 3.21 Å and 3 Sr (1 at 3.21, 1 at 3.44 and 1 at 3.46 Å)", "Ge2": "2 Ge at 2.64 Å (103° apart), 4 Sr at 3.24 Å and 3 La (1 at 3.33 and 2 at 3.34 Å)"}, "lowest_mixture_of_other_formulas": [{"formula": "Sr3La2Ge4", "space_group": "P2_1/c", "share_of_atoms": 0.643, "formation_energy_eV_per_atom": -0.86, "structure_is_by_analogy": true}, {"formula": "La3Ge5", "space_group": "Fdd2", "share_of_atoms": 0.286, "formation_energy_eV_per_atom": -0.855, "structure_is_from": "the Materials Project"}, {"formula": "SrGe", "space_group": "Cmcm", "share_of_atoms": 0.071, "formation_energy_eV_per_atom": -0.721, "structure_is_from": "the Materials Project"}], "energy_above_that_mixture_meV_per_atom": 60}, "notes_on_the_results": {"notes": ["The magnetic order is undecided, since the lowest states are too close to rank with confidence."]}, "run_times": {"relaxation_and_ground_state": ["The learned potential PET-MAD, first guess at the structure, which DFT may not use (8 atoms): 18 s on 4 vCPUs (AMD EPYC).", "r²SCAN single point, 8 runs (8 atoms): from 16 s (144 k-points, light settings) to 45 s (144 k-points, spin-polarised, light settings) on 4 vCPUs (AMD EPYC), summing to 3.8 min.", "r²SCAN single point, 14 runs (spin-polarised): from 11 s (16 atoms, 72 k-points, light settings) to 51 s (16 atoms, 192 k-points) on 16 vCPUs (AMD EPYC), summing to 5.5 min.", "r²SCAN relaxation (8 atoms, 200 k-points, spin-polarised, 5 steps): 31 s on 16 vCPUs (AMD EPYC).", "r²SCAN single point with band energies (8 atoms, 384 k-points, bands at 205 k-points, spin-polarised): 41 s on 16 vCPUs (AMD EPYC).", "Together these used 2.1 vCPU-hours."]}}